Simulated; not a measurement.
{"formula": "BaWO3(SeO3)", "space_group": "P2_1/c", "property": "refractive index and optical absorption", "method": {"name": "r²SCAN by independent particles, moved to HSE06's gap, without excitons, local fields, phonons or spin–orbit coupling", "program": "dft", "known_error": "In our tests on 54 crystals with direct gaps over 1.2 eV, it missed the refractive index measured below the gap by 3% on average, while Abbe numbers were about a quarter too high, and absorption near the edge was often only half the measured."}, "notes": ["If p, d or f levels of W form a band edge, spin–orbit coupling mixes them, which can brighten a weak or forbidden transition, though not one that parity forbids, and can shrink the spread between polarisations.", "The onsets share the error of HSE06's gap. In our tests on 35 oxides of early transition metals to which it gave over 4 eV, HSE06's gap was always wider than the measured one, mostly an edge of absorption, by 1.0 eV on average.", "Coordinates of k are in the reciprocal axes of the conventional cell.", "The remaining notes are on the crystal's structure and ground state.", "In a wide-gap oxide of Ti, V, Nb, Ta, Mo or W, the gap in r²SCAN is typically 0 to 15% below the measured edge of absorption, by our tests."], "caution": "Some of these results are doubtful; see the notes after them.", "structure": {"cell": {"a": 6.302, "b": 10.174, "c": 8.399, "beta": 94.8}, "sites": [["Ba", "4e", 0.2462, 0.1908, 0.0115], ["W", "4e", 0.2671, 0.5806, 0.2309], ["Se", "4e", 0.2096, 0.601, 0.8228], ["O", "4e", 0.0615, 0.0207, 0.2285], ["O", "4e", 0.0851, 0.7375, 0.7388], ["O", "4e", 0.1077, 0.6138, 0.0034], ["O", "4e", 0.3089, 0.089, 0.6976], ["O", "4e", 0.3137, 0.5889, 0.4423], ["O", "4e", 0.4939, 0.153, 0.3251]], "relaxed_in": "r²SCAN", "starting_structure": "a guess, made by putting other elements into another crystal's structure, and relaxing or resizing it with learned potentials"}, "values": {"refractive_index_at_long_wavelengths": 1.97, "electronic_permittivity": 3.87, "refractive_index_at_589_nm": 2.01, "refractive_index_at_589_nm_by_polarisation": {"nearly perpendicular to the bc plane": 1.89, "at 4° from c": 2.06, "along b": 2.07}, "birefringence_at_long_wavelengths": 0.162, "birefringence_at_589_nm": 0.178, "abbe_number": 33, "onset_of_direct_absorption_at_1_per_μm_eV": 5.21, "onset_above_band_gap_eV": 0.2, "onset_of_direct_absorption_at_10_per_μm_eV": 5.52, "direct_absorption_at_589_nm_per_μm": 0, "efficiency_of_an_ideal_solar_cell_0.5_μm_thick_by_direct_absorption_percent": 0.0}, "ground_state": {"method": "r²SCAN", "program": "dft", "energy_above_hull_meV_per_atom": 0, "magnetic_order": "none"}, "notes_on_the_results": {"notes": ["Every transition is moved up by 1.03 eV, which makes the least direct gap 5.17 eV, as in HSE06. The band gap in HSE06 is 5.01 eV, and without phonons nothing is absorbed between the two.", "The transition across r²SCAN's least direct gap, at the zone-boundary point k = (0.5, 0, 0), is weak: its Kane energy 2|p|²/m is 0.20 eV, as a mean over polarisations. That is summed over the 2 transitions within about 0.03 eV of the lowest. The first transition at that point whose mean Kane energy is 1 eV or more lies 0.66 eV higher.", "Some polarisation reaches 1 per μm at 5.17 eV, and at 5.38 eV all of them do, a spread of 0.20 eV. The first polarisation lies at 30° from c and the last at 29° from a, 87° apart.", "Up to 12 eV, the mean ε₂, smoothed by 0.1 eV, has peaks of 5.3 at 6.4 eV and 4.5 at 10.2 eV.", "Spin–orbit coupling, which is left out, narrows the least direct gap by 0.06 eV, and may move the onsets by as much."]}, "run_times": {"this_property": ["HSE06 single point with band energies (36 atoms, 12 k-points, bands at 7 k-points): 49 s on 16 vCPUs (AMD EPYC).", "r²SCAN single point with independent-particle optics (36 atoms, 36 k-points, 18-point k-mesh for the optics, 304 bands, k·p interpolation between the k-points): 57 s on 16 vCPUs (AMD EPYC).", "r²SCAN single point with independent-particle optics (36 atoms, 36 k-points, 1 k-point for the optics, 104 empty bands): 26 s on 16 vCPUs (AMD EPYC).", "Together these used 35 vCPU-minutes."]}}